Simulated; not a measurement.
{"formula": "Rb2CrI6", "space_group": "Fm-3m", "property": "electric field gradients and quadrupole couplings", "method": {"name": "r²SCAN+U+rVV10 (U = 1 eV on Cr)", "program": "dft", "known_error": "In our tests on 74 crystals, none a known magnet or with a U, 83 quadrupole couplings lay typically 10% from the measured ones, but small ones can be far off, and in four salts with nearly degenerate d orbitals Fe's Mössbauer splittings were mostly 1.6 to 3 times too large."}, "notes": ["The gradients are for atoms at rest. Vzz is the tensor's principal value of largest size. A coupling is the size of eQVzz/h, for the isotope's tabulated quadrupole moment Q (Stone, IAEA, INDC(NDS)-0833, 2021).", "Spin–orbit coupling is left out, which can move the gradients at and beside I. In our tests it moved some heavy elements' by next to nothing, and Bi's in Bi₂Se₃ by over half.", "The gradients are those of the magnetic state, whose order, uneven filling of the orbitals or slight distortion can give a site a gradient or an asymmetry that the structure's symmetry forbids. Where it makes a site's atoms differ, the largest is given. An NQR line leaves out the hyperfine field of that order, which would split it.", "The remaining notes are on the crystal's structure and ground state.", "r²SCAN+U+rVV10 can choose the wrong magnetic order, or give one to a crystal that really has none."], "caution": "The crystal's structure or ground state is in some doubt; see the notes after the results.", "values": {"sites": {"Rb": {"Vzz_1e21_V_per_m2": 0.0}, "Cr": {"Vzz_1e21_V_per_m2": 0.0}, "I": {"Vzz_1e21_V_per_m2": 21.8, "asymmetry": 0.0, "Vzz_axis": "along ⟨100⟩ (towards a neighbouring Cr)", "isotope": "127I", "quadrupole_coupling_size_MHz": 363, "highest_NQR_line_MHz": 109}}}, "structure": {"cell": {"a": 11.159}, "sites": [["Rb", "8c", 0.25, 0.25, 0.25], ["Cr", "4a", 0, 0, 0], ["I", "24e", 0.2444, 0, 0]], "relaxed_in": "r²SCAN+U+rVV10 (U = 1 eV on Cr)", "starting_structure": "a calculated one from the Alexandria database"}, "ground_state": {"method": "r²SCAN+U+rVV10", "program": "dft", "energy_above_hull_meV_per_atom": 42, "magnetic_order": "antiferromagnetic"}, "notes_on_the_results": {"notes": ["Among the atoms of I, Vzz lies along 3 different directions.", "By Löwdin's projections, I's p orbital along the axis of Vzz holds 1.67 electrons, and the two across it 1.86 each on average. These counts move charge from anions to cations, so they compare only between sites with like neighbours, and to about 0.03 electron. In our tests an imbalance of under 0.2 electron followed the gradient poorly.", "The remaining notes are on the crystal's structure and ground state.", "The electrons with a U may settle in several states, and this is the lowest that a search found in this cell.", "The crystal comes out as a metal with its U, which suits insulators: a U favours moments, and an order of charges or orbitals that would open a gap can be missed.", "Spin–orbit coupling takes the ground state's density of states at the Fermi level from 0.69 to 0.86 per eV per atom. So large a change may come from a sharp peak, and is then unreliable."]}, "run_times": {"this_property": ["r²SCAN+U+rVV10 single point with electric field gradients, 2 runs (18 atoms, spin-polarised): 59 s (196 k-points) and 67 s (256 k-points) on 16 vCPUs (Intel Xeon).", "r²SCAN+U+rVV10 single point (18 atoms, 256 k-points, spin-polarised): 99 s on 16 vCPUs (Intel Xeon).", "Together these used 60 vCPU-minutes."]}}